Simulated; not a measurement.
{"formula": "Ba2YTaO6", "space_group": "I4/m", "property": "point defect", "of": {"defect": "Mg on Y's site"}, "method": {"name": "HSE06 supercell at one k-point, with the atoms held where r²SCAN left them after a search in PBEsol, and corrected for its size", "program": "VASP 6.6.1, with our DFT code for the band gap and the permittivities, and pydefect 0.10.1 for the correction"}, "notes": ["Charges from +3 to −1 were calculated, in a supercell of 60 atoms whose images lie 10.3 Å apart. There, at one mean-value k-point, away from Γ, VASP relaxed 14 defect structures with PBEsol, and then, with r²SCAN, the best at each charge that the defect held. A relaxation stops, often at its first step in the second functional, once it is predicted to gain under 4 meV more in the first or 8 meV in the second, and that gain is counted. One that runs out of steps may have up to 50 meV left. The size correction (after Kumagai and Oba) uses a static permittivity of 34 to 36 by axis.", "Only the nearest neighbours are listed, so longer bonds may be left out.", "In such a compound of Ta, HSE06's gap may be too wide as well as too narrow, and the levels' depths err with it.", "The remaining notes are on the crystal's structure and ground state.", "In a wide-gap oxide of Ti, V, Nb, Ta, Mo or W, the gap in r²SCAN is typically 0 to 15% below the measured edge of absorption, by our tests."], "caution": "Some of these results are doubtful; see the notes after them.", "structure": {"cell": {"a": 5.965, "c": 8.48}, "sites": [["Ba", "4d", 0, 0.5, 0.25], ["Y", "2a", 0, 0, 0], ["Ta", "2b", 0, 0, 0.5], ["O", "4e", 0, 0, 0.2645], ["O", "8h", 0.2394, 0.29, 0]], "relaxed_in": "r²SCAN", "starting_structure": "a calculated one from the Materials Project"}, "values": {"host_band_gap_eV": 5.06, "stable_charges": null, "transition_levels": [{"charges": "+2/-1", "above_valence_band_eV": null, "below_conduction_band_eV": null}]}, "ground_state": {"method": "r²SCAN", "program": "our DFT code", "energy_above_hull_meV_per_atom": 0, "magnetic_order": "none"}, "notes_on_the_results": {"notes": ["VASP then ran HSE06 on five of the defect's structures and on the perfect cell, with the atoms held. Those are the states that were stable in r²SCAN or might become so, and the hybrid hasn't tested any other charge. The valence-band top is the perfect cell's highest level, moved by r²SCAN's step from its k-point to the true top, and the gap of 5.1 eV is HSE06's by our DFT code. These values leave out spin–orbit coupling, which narrows the ground state's gap by 0.07 eV.", "The study in r²SCAN has these doubts. The closed shell at a charge of +1 came out unstable beside a stable open one, from whose structure it wasn't started. So a lower form or spin of it may have been missed, and its energy and levels aren't settled. The hybrid ran only on its structures, so a level beside a charge of +1 isn't settled here either.", "As the Fermi level rises through the gap, the defect's charge seems to go from +2 to −1. (+2/−1) isn't settled, and came out 0.93 eV above the valence-band top and 4.13 eV below the conduction-band bottom. It takes more than one electron at once (negative U), and there the charge +1 lies 0.23 eV higher and 0 lies 0.31 eV higher.", "Counting from the valence-band top, the study from r²SCAN's energies, in the same gap, has (+2/−1) at 0.88 eV. Not all of that study's levels are settled.", "At a charge of −1, it has 6 O at 2.17 to 2.20 Å, where Y had 6 O at 2.24 Å. At a charge of +2, with one unpaired electron and 86% of the atoms' spin on two O, it has 6 O at 1.95 to 2.36 Å, where Y had 6 O at 2.24 Å, and lies 0.4 Å off the site, and one O atom has moved 1.8 Å off its site, and two O have formed a bond of 1.38 Å.", "At a charge of +2, HSE06 leaves a force of 2.1 eV/Å, net of any in the perfect cell, on an atom, so that state might gain up to some tenths of an eV by relaxing."], "on_the_method": {"known_error": "Only two deep acceptors' levels were checked, which were 0.06 and 0.13 eV deeper than measured."}}, "run_times": {"this_property": ["Our DFT code, HSE06 single point with band energies (10 atoms, 4×4×4 k-mesh, bands at 2 k-points): 33 s on 16 vCPUs (Intel Xeon).", "Our DFT code, r²SCAN single point with band energies (10 atoms, 5×5×5 k-mesh, bands at 4 k-points): 14 s on 4 vCPUs (Intel Xeon).", "Our DFT code, r²SCAN DFPT Γ-point phonons, permittivity and Born charges with their ground state (10 atoms, 4×4×4 k-mesh, further k-points of its own for the field's response): 20 s on 16 vCPUs (AMD EPYC).", "pydefect, finite-size charge corrections, 22 runs: 2 to 3 s each on 4 vCPUs (AMD EPYC), summing to 52 s.", "Its runs, timed or not, include those on the perfect crystal, and the semilocal search for the defect's structures."]}}